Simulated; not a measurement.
{"formula": "CsZn2HP2O8", "space_group": "Cmce", "property": "relaxed structure and formation energy", "method": {"name": "r²SCAN", "program": "dft", "known_error": "On oxides and halides in our tests, it missed measured formation enthalpies by 0.07 eV per atom and volumes by 1% on average. Its competing phases and elements may have used any of our builds. Put on one zero, their energies agreed within 0.13 meV per atom in nine of ten, but about one magnetic run in fifty ended in another state."}, "notes": ["The hull is built from a list of measured and predicted phases of these elements, in the same method. Most of those were relaxed by a learned potential and then loosely by DFT, which in a few left the potential's cell as it was.", "A label such as O1 counts that element's sites, in the structure's order.", "The formation energy is relative to bcc Cs, hcp Zn, H₂ molecules, black P (measured enthalpies usually start from red P or else from white P, which lies higher) and O₂ molecules.", "Our list of phases has no other structure of this formula, so none was compared.", "The gap in r²SCAN is typically 20 to 30% too narrow, by our tests."], "caution": "Some of these results are doubtful; see the notes after them.", "structure": {"cell": {"a": 6.572, "b": 15.94, "c": 7.806}, "sites": [["Cs", "4a", 0, 0, 0], ["Zn", "8e", 0.25, 0.2325, 0.25], ["H", "4b", 0.5, 0, 0], ["P", "8f", 0, 0.1426, 0.5416], ["O", "8f", 0, 0.0522, 0.611], ["O", "8f", 0, 0.203, 0.7016], ["O", "16g", 0.1946, 0.1585, 0.4397]], "relaxed_in": "r²SCAN", "before_relaxation": {"source": "a calculated one from the Materials Project", "space_group": "Cmce", "cell": {"a": 6.552, "b": 15.924, "c": 7.802}, "sites": [["Cs", "4a", 0, 0, 0], ["Zn", "8e", 0.25, 0.2319, 0.25], ["H", "4b", 0.5, 0, 0], ["P", "8f", 0, 0.1422, 0.5424], ["O", "8f", 0, 0.052, 0.6115], ["O", "8f", 0, 0.2025, 0.702], ["O", "16g", 0.1946, 0.1581, 0.4403]]}}, "values": {"formation_energy_eV_per_atom": -2.148, "energy_above_hull_meV_per_atom": 0, "cohesive_energy_eV_per_atom": 4.68, "band_gap_eV": 4.71, "gap_is_direct": true, "least_direct_gap_eV": 4.71, "density_g_per_cm3": 3.69, "volume_Å3_per_atom": 14.6, "magnetic_order": "none", "dimensions_of_bonding": 3, "is_polar": false, "nearest_neighbours_Å": {"H–O": 1.2, "P–O": 1.53, "Zn–O": 1.93, "Cs–O": 3.15}, "neighbours": {"Cs": "10 O (2 at 3.15, 4 at 3.26 and 4 at 3.50 Å) [2 more O at 3.99 Å]", "Zn": "4 O (2 at 1.93 and 2 at 1.97 Å) [ZnO₄ tetrahedron, angles 105 to 117°]", "H": "2 O at 1.20 Å (180° apart)", "P": "4 O (2 at 1.53, 1 at 1.54 and 1 at 1.58 Å)", "O1": "1 H at 1.20 Å, 1 P at 1.54 Å and 3 Cs (1 at 3.15 and 2 at 3.50 Å)", "O2": "1 P at 1.58 Å and 2 Zn at 1.97 Å", "O3": "1 P at 1.53 Å, 1 Zn at 1.93 Å (P–O–Zn 131°) and 1 Cs at 3.26 Å"}, "shortest_distances_of_other_pairs_Å": {"Zn–Zn": 3.29}, "lowest_mixture_of_other_formulas": [{"formula": "Cs2Zn3(P2O7)2", "space_group": "P2_1", "share_of_atoms": 0.316, "formation_energy_eV_per_atom": -2.304, "structure_is_by_analogy": true}, {"formula": "CsZnPO4", "space_group": "P2_1/c", "share_of_atoms": 0.269, "formation_energy_eV_per_atom": -2.316, "structure_is_from": "the Materials Project"}, {"formula": "Zn3(PO4)2·H2O", "space_group": "P2_1/c", "share_of_atoms": 0.264, "formation_energy_eV_per_atom": -1.938, "structure_is_from": "the Materials Project"}, {"formula": "Cs2Zn5(HPO4)6·4H2O", "space_group": "P-1", "share_of_atoms": 0.151, "formation_energy_eV_per_atom": -1.811, "structure_is_from": "the Materials Project"}], "energy_above_that_mixture_meV_per_atom": -12}, "notes_on_the_results": {"notes": ["A learned potential took the relaxation's first steps, and DFT finished it. Its relaxation looked for no distortion of lower symmetry, except any that an order of spins or orbitals brings. A separate calculation of its harmonic phonons, in the same method, gave an imaginary mode. That may mean that the crystal would distort at 0 K. These values are for the structure as given.", "Through its 4 O, Zn shares corners with 2 Zn (Zn–O–Zn 113°) and 4 P. Through its 4 O, P shares corners with 4 Zn. That count leaves out Cs.", "The relaxed crystal is itself among the listed phases, one from the Materials Project, and the Materials Project or the COD lists a sample in its space group.", "No moments survive from a start with parallel spins.", "The band gap is direct, at Γ."]}, "run_times": {"relaxation_and_ground_state": ["r²SCAN single point (28 atoms, 24 k-points, spin-polarised): 21 s on 4 vCPUs (AMD EPYC).", "r²SCAN single point (28 atoms, 96 k-points): 11 s on 16 vCPUs (AMD EPYC).", "r²SCAN relaxation (28 atoms, 24 k-points, 6 steps): 13 s on 16 vCPUs (AMD EPYC).", "r²SCAN single point with band energies (28 atoms, 24 k-points, bands at 48 k-points): 13 s on 16 vCPUs (AMD EPYC).", "r²SCAN single point with band energies (28 atoms, 24 k-points, bands at 4 k-points): 13 s on 4 vCPUs (AMD EPYC).", "Together these used 12 vCPU-minutes."]}}